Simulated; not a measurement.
{"property": "adsorption energy", "adsorbate": "TiCl4", "adsorbate_name": "titanium tetrachloride", "adsorbate_formula": "Cl4Ti", "surface": "bare Al(111)", "series": ["Adsorption of compounds of Ti on bare Al(111), changing the ligands", "Adsorption of the compounds MCl4 on bare Al(111), changing the central atom M", "Adsorption of TiCl4 on the close-packed faces of bare metals, changing the metal"], "definition": "The energy of the slab with one adsorbate, less those of the relaxed clean slab and the free adsorbate, so that a negative one means binding. It has no zero-point, thermal or spin–orbit term.", "method": "Plane-wave PAW DFT, with a dipole correction and Gaussian smearing of 0.2 eV, extrapolated to none. r²SCAN+rVV10 relaxed the slabs at a cutoff of 570 eV with a shifted 2×2 mesh, and their energies are single points with a Γ-centred 3×3 mesh. rev-vdW-DF2 and vdW-DF2 each relaxed the lowest structure and its references again, with no search of its own (so a looser form may be lower in it) and with the slab scaled to its own lattice, at 510 eV (570 for vdW-DF2). The free adsorbate is in a box, at Γ with 0.01 eV of smearing. The DFT code's cutoffs are the middle of a smooth edge, and its single points have its search for lower electronic states. The slab's runs have no spin, and that with the adsorbate was tested for a magnetic state.", "slab": "The slab was cut from the bulk crystal, with 4 atomic layers. The lowest 2 are held at the bulk's places. Its cell has 64 Al, and one adsorbate on one side, which is 0.91 per nm².", "search": "The learned potential PET-MAD with D3 and another learned potential proposed poses from 208 starts and 48 further moves. DFT took a few steps in 10 trials, and went on to relax 5. The search was for the whole molecule, and didn't look for its reactions, whose products may lie much lower. Starts were put in contact, so a barrier may lie between the gas and a structure here.", "known_errors": "Against 16 measured energies of NH₃ and small organic molecules on Cu, Ag, Au and Pt, r²SCAN+rVV10 failed our check. It missed them by 0.22 eV on average (31% of their mean), always binding too strongly, and changes between like cases by 0.22 eV (42%). The other methods' errors in the energies were 11% in rev-vdW-DF2, 34% in vdW-DF2 and 55% in RPBE (4 cases). None of those adsorbates had Cl or Ti. Against the RPA on its own structures, on Cu, Ru, Mo and TiN, r²SCAN+rVV10 bound molecules more strongly by 0.42 eV on average (44%, in 38 cases), and atoms and radicals by 0.45 eV (12%, in 17). rev-vdW-DF2 did so by 21% and 13%. In 70 random cases, two searches that were at least as thorough as this one differed by over 0.05 eV in five (by up to 1.2 eV, or about 50%), and in a sixth only one of them found a minimum with the molecule whole. So a lower structure is missed in a few per cent or more. In 25 cases, 1.3 to 2 times the area moved the energy by 0.02 eV on average (1%), and 0.19 at most. On ten metallic faces two more held layers moved CO's and O's energies by 0.06 eV on average (2%), and by 0.13 at most.", "adsorption_energy_eV": {"r²SCAN+rVV10": -1.13, "rev-vdW-DF2": -1.24, "vdW-DF2": -0.75}, "agreement": "The 3 functionals agree on the sign. They span 0.49 eV, or 43% of r²SCAN+rVV10's value.", "log10_of_the_desorption_rate_per_s": {"about": "Only an estimate, which takes the binding energy for the barrier. Its prefactor of 1e16 per second is assumed, and could be off by two or three powers of ten. Each 0.1 eV of error in the energy is about another, and r²SCAN+rVV10 mostly binds too strongly, so the true rate is probably higher, and may lie outside the range. A reaction may come first.", "150 °C": {"r²SCAN+rVV10": 3, "range_over_the_functionals": [1, 7]}, "300 °C": {"r²SCAN+rVV10": 6, "range_over_the_functionals": [5, 9]}}, "in_r²SCAN+rVV10": {"geometry": {"about": "A bond here is a distance within 0.4 Å of the sum of two covalent radii, or 0.3 Å with H.", "binding": "Its Ti is bonded to 4 Al of the surface; 2 of its Cl are each bonded to 1 Al of the surface.", "bonds_to_the_surface": {"adsorbate Ti (which had bonds to 4 Cl) to surface Al": {"ang": [2.72, 2.72, 3.04, 3.08], "bond_index_ICOBI": [0.36, 0.36, 0.19, 0.18]}, "adsorbate Cl (which had bonds to 1 Ti) to surface Al": {"ang": [2.29, 2.3], "bond_index_ICOBI": [0.56, 0.55]}}, "height_of_its_lowest_Ti_over_the_outermost_Al_ang": 2.24, "its_most_changed_bonds_free_and_adsorbed_ang": {"Ti–Cl": [[2.172, 2.493], [2.172, 2.486], [2.172, 2.306], [2.172, 2.304]]}, "largest_move_in_the_slab_but_for_H_ang": {"Al": 0.33}, "shortest_distance_to_its_periodic_images_ang": 6.92}, "parts_of_the_energy_eV": {"straining_the_slab": 0.27, "straining_the_adsorbate": 3.26, "joining_the_two_in_those_shapes": -4.66}, "rVV10's_term_within_the_whole_eV": -0.45, "bader_charges_e": {"warning": "Some basins in these runs were ill defined or lay off the nuclei, so these charges are less sure than usual.", "net_on_the_adsorbate's_atoms": -1.38, "at_its_closest_bonds_before_and_after": {"adsorbate Cl (which had bonds to 1 Ti)": [-0.51, -0.8], "adsorbate Ti (which had bonds to 4 Cl)": [2.03, 1.52], "surface Al": [0.01, -0.02]}}, "dipole_of_the_free_adsorbate_debye": 0.0, "work_function_clean_and_covered_eV": [4.17, 5.0], "vibrations": {"about": "Harmonic and unscaled. The slab is fixed but for atoms bonded to the adsorbate (unless 6.5 or more times as heavy as their partner), so some modes are partly the slab's. The zero-point change is with all of it fixed. The adsorbed list has only modes with over 12% of their kinetic energy on the adsorbate, so it may lack the Al–Ti and Al–Cl stretching against the surface, in which mostly the slab's lighter atom moves. Modes against the surface are rough, and those under 100 cm⁻¹ aren't listed.", "free_per_cm": [505, 502, 502, 384, 133, 133, 133, 113, 113], "adsorbed_per_cm": [375, 343, 341, 309, 292, 218, 217, 190, 180, 166, 157, 135, 133], "change_of_zero_point_energy_on_adsorption_eV": 0.0}, "other_relaxed_structures": [{"binding": "Its Ti is bonded to 4 Al of the surface; 3 of its Cl are each bonded to 1 Al of the surface.", "closest_bonds": ["adsorbate Ti (which had bonds to 4 Cl) to surface Al, 2.63 Å", "adsorbate Ti (which had bonds to 4 Cl) to surface Al, 2.82 Å"], "energy_from_the_same_zero_eV": -1.12}, {"binding": "No atom of it is within bonding distance of the surface, and it has no ordinary hydrogen bond.", "energy_from_the_same_zero_eV": -0.58}], "structure": {"about": "In Å, from the slab's nearest atom, with z along the outward normal.", "cell_ang": [[11.281, 0.0, 0.0], [-5.641, 9.77, 0.0], [0.0, 0.0, 28.0]], "adsorbate": ["Ti -0.02 2.42 1.91", "Cl -0.05 4.88 2.25", "Cl 0.03 -0.04 2.29", "Cl 2.17 2.46 2.65", "Cl -2.19 2.39 2.66"], "nearest_atoms_of_the_slab": ["Al 0.00 0.00 0.00", "Al -0.03 4.75 -0.04", "Al 1.45 2.38 -0.38", "Al -1.49 2.38 -0.39", "Al 4.25 2.36 -0.37", "Al -4.27 2.37 -0.36", "Al -1.43 7.24 -0.39", "Al 1.39 7.24 -0.39", "Al 1.39 -2.48 -0.37", "Al -2.88 4.84 -0.39", "Al 2.84 -0.08 -0.39", "Al -1.42 -2.48 -0.37"]}}, "as_the_other_functionals_relaxed_it": {"rev-vdW-DF2": {"lattice_longer_by_percent": 1.3, "binding": "Its Ti is bonded to 4 Al of the surface; 3 of its Cl are each bonded to 1 Al of the surface.", "bond_from_its_Ti_to_Al_ang": 2.65}, "vdW-DF2": {"lattice_longer_by_percent": 2.6, "bond_from_its_Ti_to_Al_ang": 2.83}}, "orbital_levels_from_the_vacuum_eV": {"about": "An empty level within 1.2 eV of the vacuum is left out.", "r²SCAN+rVV10": {"free_adsorbate": {"highest_filled": -8.6, "lowest_empty": -4.53}}}, "runs_below": "They are those on the slab with its adsorbate, and any that ran out of memory. The references' had like inputs, and are left out with their warnings. The first steps were stopped after six on purpose, which the DFT code can call a failure.", "run_times": ["relaxations with a learned potential, and not DFT (69 atoms): 4 s on one shared H100.", "search for poses with the learned potential PET-MAD-S 1.6.0 and D3 (69 atoms): 960 s on 16 vCPUs (AMD EPYC).", "r²SCAN+rVV10 first steps from several poses in the DFT code, 3 runs (69 atoms): 322 to 810 s each on 8 vCPUs (AMD EPYC, Intel Xeon).", "r²SCAN+rVV10 relaxation, 4 runs (69 atoms): 112 to 154 s each on 8 vCPUs (AMD EPYC).", "r²SCAN+rVV10 forces at displaced structures, for vibrations, in the DFT code (69 atoms): 2,053 s on 8 vCPUs (AMD EPYC).", "r²SCAN+rVV10 single point, 3 runs (69 atoms): 104 to 654 s each on 8 vCPUs (AMD EPYC).", "rev-vdW-DF2 relaxation (69 atoms): 104 s on 8 vCPUs (AMD EPYC).", "rev-vdW-DF2 single point (69 atoms): 31 s on 8 vCPUs (AMD EPYC).", "vdW-DF2 relaxation (69 atoms): 264 s on 8 vCPUs (Intel Xeon).", "vdW-DF2 single point (69 atoms): 47 s on 8 vCPUs (AMD EPYC)."]}